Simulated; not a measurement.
{"formula": "Na3BiNp2Se6", "space_group": "C2/m", "property": "relaxed structure and formation energy", "method": {"name": "r²SCAN+rVV10", "program": "dft", "known_error": "On compounds of Pa to Cm in our tests, with or without rVV10, it missed over 50 measured formation enthalpies by 0.07 to 0.08 eV per atom and 147 volumes by 2.2% on average."}, "notes": ["A learned potential took the relaxation's first steps, and DFT finished it. No distortion of lower symmetry was looked for, except any that an order of spins or orbitals brings, so the crystal may be unstable against one.", "The values with spin–orbit coupling rest on a further run, with no atom moved and the spins started along c. All the others leave it out. With Pa to Cm we haven't tested the coupling's effect on the formation energy against measurement, and it can differ much between functionals and between programs.", "The hull is built from a list of measured and predicted phases of these elements, in the same method. Most of those were relaxed by a learned potential and then loosely by DFT, which in a few left the potential's cell as it was.", "In our tests the cohesive energies of Th to Cm missed by up to 1 eV per atom.", "Without spin–orbit coupling, which lowers free atoms of Tl, Pb, Bi and Po, the cohesive energy is too high.", "A label such as Na1 counts that element's sites, in the structure's order.", "The formation energy is relative to bcc Na, rhombohedral Bi, α-Np and trigonal Se.", "Our list of phases has no other structure of this formula, so none was compared.", "A partly filled 5f shell has several states in r²SCAN, and a calculation can end in one that is up to 0.1 eV per atom above the lowest, with another gap and another ranking of the magnetic orders.", "The moments on neptunium are the spins alone, without the orbital moment, which opposes the spin and is usually as large or larger. The real moments on neptunium, and their order, may be quite different, or they may vanish.", "Neptunium has no stable isotope, so this crystal is radioactive.", "Its band edges weren't searched for again with spin–orbit coupling, so its gap with that may be too wide. Its two gaps alone don't show whether spin–orbit coupling has inverted the bands.", "With spin–orbit coupling a gap in r²SCAN+rVV10 is usually too narrow, unless the bands are inverted, so it needn't be nearer the real one than the gap without.", "r²SCAN+rVV10 can choose the wrong magnetic order, or give one to a crystal that really has none."], "caution": "Some of these results are doubtful; see the notes after them.", "values": {"formation_energy_eV_per_atom": -1.44, "energy_above_hull_meV_per_atom": 2, "cohesive_energy_eV_per_atom": 4.11, "band_gap_eV": 1.39, "gap_is_direct": false, "least_direct_gap_eV": 1.42, "density_g_per_cm3": 6.37, "volume_Å3_per_atom": 26.64, "magnetic_order": "antiferromagnetic", "kind_of_order_is_decided_in_this_method": false, "net_moment_μB_per_formula_unit": 0.0, "formation_energy_with_spin_orbit_eV_per_atom": -1.379, "band_gap_with_spin_orbit_eV": 0.75, "dimensions_of_bonding": 3, "is_polar": false, "nearest_neighbours_Å": {"Bi–Se": 2.94, "Np–Se": 2.94, "Na–Se": 3.0}, "neighbours": {"Na1": "6 Se (4 at 3.02 and 2 at 3.03 Å) [NaSe₆ octahedron]", "Na2": "6 Se (2 at 3.00, 2 at 3.02 and 2 at 3.06 Å) [NaSe₆ octahedron]", "Bi": "6 Se (2 at 2.94 and 4 at 2.95 Å) [BiSe₆ octahedron]", "Np": "6 Se (2 at 2.94, 2 at 2.95 and 2 at 2.96 Å) [NpSe₆ octahedron]", "Se1": "1 Bi at 2.94 Å, 2 Np at 2.96 Å and 3 Na (2 at 3.00 and 1 at 3.03 Å)", "Se2": "2 Np at 2.94 and 2.95 Å, 1 Bi at 2.95 Å and 3 Na (2 at 3.02 and 1 at 3.06 Å)"}, "lowest_mixture_of_other_formulas": [{"formula": "NaNpSe2", "space_group": "R-3m", "share_of_atoms": 0.667, "formation_energy_eV_per_atom": -1.734, "structure_is_from": "OQMD"}, {"formula": "NaBiSe2", "space_group": "R-3m", "share_of_atoms": 0.333, "formation_energy_eV_per_atom": -0.859, "structure_is_from": "the Materials Project"}], "energy_above_that_mixture_meV_per_atom": 2}, "structure": {"cell": {"a": 7.347, "b": 12.654, "c": 7.288, "beta": 109.37}, "sites": [["Na", "2a", 0, 0, 0], ["Na", "4g", 0, 0.3372, 0], ["Bi", "2d", 0, 0.5, 0.5], ["Np", "4h", 0, 0.1684, 0.5], ["Se", "4i", 0.246, 0, 0.7384], ["Se", "8j", 0.2473, 0.3334, 0.7409]], "relaxed_in": "r²SCAN+rVV10", "before_relaxation": {"source": "a calculated one from the Alexandria database", "space_group": "C2/m", "cell": {"a": 7.333, "b": 12.699, "c": 7.4, "beta": 109.26}, "sites": [["Na", "2a", 0, 0, 0], ["Na", "4g", 0, 0.3383, 0], ["Bi", "2d", 0, 0.5, 0.5], ["Np", "4h", 0, 0.1672, 0.5], ["Se", "4i", 0.2373, 0, 0.7332], ["Se", "8j", 0.2482, 0.3299, 0.7339]]}}, "notes_on_the_results": {"notes": ["Through its 6 Se, each Na shares edges with 6 Na, 2 Bi and 4 Np, and corners with 2 Bi and 4 Np. Through its 6 Se, Bi shares edges with 6 Na and 6 Np, and corners with 6 Na. Through its 6 Se, Np shares edges with 6 Na, 3 Bi and 3 Np, and corners with 6 Na.", "Its gap is called direct or indirect in the zone of the magnetic cell, which is twice as large as the crystal's primitive cell and folds its bands. r²SCAN puts the filled 5f levels of neptunium too high and the empty ones too low, so the real gap may be much wider than r²SCAN's.", "A run with spin–orbit coupling can settle in several states, so it was started both afresh and from the saved density of a run without the coupling. The start from the density gives the values with the coupling, since it ended 184 meV per Np atom below the fresh start, which had a gap of 0.37 eV. These starts can't rule out a still lower state. Each run that read the density was on the DFT code, and its time includes a repeat of the run that saved it.", "Its orders lie further apart than couplings of spins could put them, mostly by their fillings of the 5f orbitals, so the order is in doubt."]}, "run_times": {"relaxation_and_ground_state": ["The learned potential PET-OMat, first guess at the structure, which DFT may not use (12 atoms): 8 s on 4 vCPUs (AMD EPYC).", "r²SCAN+rVV10 single point (12 atoms, 40 k-points, spin-polarised): 3.2 min on 4 vCPUs (Intel Xeon).", "r²SCAN+rVV10 single point, 18 runs (spin-polarised): from 18 s (12 atoms, 4×4×4 k-mesh, light settings) to 4.3 min (24 atoms, 32 k-points, light settings) on 16 vCPUs, summing to 27 min.", "r²SCAN+rVV10 relaxation, 3 runs (spin-polarised, 6 steps): from 2.0 min (12 atoms, 4×4×4 k-mesh) to 19 min (24 atoms, 16 k-points) on 16 vCPUs, summing to 30 min.", "r²SCAN+rVV10 relaxation, 2 runs (24 atoms, 80 k-points, spin-polarised, 2 steps): 14 to 26 min each on 32 vCPUs (Intel Xeon).", "r²SCAN+rVV10 relaxation, with its SCF unconverged, 4 runs (24 atoms, spin-polarised): from 2.7 min (16 k-points, 2 steps) to 8.2 min (80 k-points, 2 steps) on 16 vCPUs, summing to 23 min.", "r²SCAN+rVV10 single point with band energies, 7 runs (24 atoms, spin-polarised): from 4.2 min (80 k-points, bands at 60 k-points) to 10 min (80 k-points, bands at 39 k-points) on 16 vCPUs (Intel Xeon), summing to 47 min.", "r²SCAN+rVV10+SOC single point with band energies, 2 runs (24 atoms, 12 k-points, bands at 12 k-points): 21 to 28 min each on 16 vCPUs (Intel Xeon).", "Together these used 69 vCPU-hours."]}}